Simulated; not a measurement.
{"film": "amorphous In–Ga oxide (In:Ga = 1:2)", "defect": "an oxygen vacancy", "method": "Plane-wave PAW DFT in VASP 6.6.1, with the potentials In_d, Ga_d_GW, Zn, O and H, at 450 eV, in a periodic amorphous cell of about 72 metal atoms, made self-consistent at the one k-point (¼, ¼, ¼). Each run begins with a rough one in PBEsol, which in a charged cell gives a BRMIX warning, as it starts from neutral atoms. Every run is a single point at a structure that r²SCAN relaxed in our DFT code, in a cell that a learned potential had quenched. A defect's structure is a minimum from a search about one site. It needn't be the lowest there, nor its charge the stable one. The cell has one defect for about 100 O, and a uniform background cancels any charge. Its O are matched to the perfect film's by the least movement, which also names any vacant site, and a distance from the defect is from the nearest of that site and its H. r²SCAN and LAK are meta-GGAs, and HSE06 is a screened hybrid. A quadrupole coupling, as NMR sees it, is C_Q = eQV_zz/h, where V_zz is the largest principal value in size of the electric field gradient at the nucleus, with the atoms at rest and no spin. η is that tensor's asymmetry, from 0 to 1, and near 1 the sign of C_Q means little. Q is 2.85783 for ²H, −25.58 for ¹⁷O, 772 for ¹¹⁵In, 107 for ⁷¹Ga and 122 for ⁶⁷Zn, in mb (Pyykkö, Mol. Phys. 116, 1328, 2018), the last good to 8%. The cores are frozen, so their polarisation is left out. The atoms described are any H, any hydroxyl's O, the nearest metal to any H on metal and, where electrons are trapped, the nearby metal or pair of metals whose spheres gain most s electrons in r²SCAN. Beside an H, those must also match the metals that hold the electrons in our DFT code. If that leaves no O or no metal, the most changed one is added, which is that within 4 Å whose 1s level the defect moves most, up or down. In, Ga and Zn count as bonded to O within 2.65, 2.35 and 2.5 Å, and to H within 2.45, 2.2 and 2.25, and H to O within 1.3.", "film's_making": "The film is modelled by 8 cubic, periodic and stoichiometric cells of 180 atoms, with no surface and no hydrogen of their own. A learned potential cooled each from a melt, at 10 K/ps from 1,900 to 700 K, at no pressure. r²SCAN relaxed the cells to zero pressure, though a cube keeps a shear stress of about 1 GPa, and aged them: it put a vacancy (neutral, and +2) or a proton at each O, or a hydride beside each metal atom, relaxed, undid that and relaxed again, and kept any form that was over 0.04 eV lower with no O–O or metal–metal bond. A wider search can still find lower ones. A sputtered or ALD film isn't made so, and its structure may differ.", "known_errors": "Against PySCF's r²SCAN with all electrons in 11 small molecules, the gradients at In, Ga and Zn were on average 10 to 12% too small with the usual potentials, and 2 to 4% with semicore ones, which free the next s and p shells. With either they were about 4% too small at O, and 3% too large at H. In four cells of amorphous InGaZnO₄, semicore potentials raised In's by 10%, Ga's by 9% and Zn's by 4%. No value here is corrected for that. In five defects' cells with the usual potentials, a cutoff of 600 eV or four k-points moved an element's in r²SCAN by under 1% on average. No larger cell was tried, and no second code has repeated a film.", "lab_check": "Against seven measured couplings of Zn, Ga and O in crystalline oxides and hydroxides, r²SCAN's median miss was 20%, which misses our bar of 15%, LAK's 20% and HSE06's 18%. r²SCAN's were 20 to 26% too small at three Ga, 43% at the one Zn, and up to 17% too large at three O. With semicore potentials, which we tried afterwards, its median miss was 18%. We found none at In or H, or in a film.", "series": "Quadrupole couplings: oxygen vacancies in amorphous In–Ga oxide (In:Ga = 1:2)", "cell": {"name": "cell 7, site 131", "atoms_with_no_defect": "In24 Ga48 O108", "side_Å": 13.11, "film's_density_g/cm³": 5.82}, "charge": "0", "metals_about_the_vacant_site_in_the_perfect_film": "InGa2", "atoms_within_4_Å_of_the_defect_or_described_below,_by_their_numbers_in_this_cell,_xyz_in_Å": "the vacant site: 0.00 0.00 0.00; Ga 43: 0.85 -0.71 -0.97; In 15: 0.43 0.99 1.08; O 170: -1.57 0.20 1.86; Ga 63: -2.26 -1.01 0.59; O 140: -0.35 -1.92 -1.82; O 107: 1.23 0.44 -2.42; O 164: 2.14 -0.53 1.89; O 166: -1.29 -2.52 0.68; O 133: -1.31 1.51 -2.17; O 111: -1.50 2.52 0.79; O 146: -2.84 -0.62 -1.10; O 127: 2.27 -1.96 -0.82; Ga 38: 0.41 2.08 -2.51; In 3: -1.63 -0.50 -2.89; O 79: 1.72 2.56 1.43; O 118: 0.96 3.27 -1.23; Ga 25: -2.98 1.50 1.56; O 136: 3.65 1.02 -0.36; Ga 60: -0.41 -3.14 2.13; O 100: 0.53 0.76 3.72; Ga 65: 3.74 -0.23 1.06; In 0: -2.48 2.87 -1.15", "nuclei": [{"nucleus": "¹⁷O of atom 100", "is": "the most changed O within 4 Å", "neighbours_(and_how_many_O_each_metal_has)": "Ga at 1.87 Å (4 O), In at 2.06 Å (7 O), In at 2.18 Å (6 O)", "from_the_defect_Å": 3.84, "in_the_perfect_film": "Ga at 1.90 Å (4 O), In at 2.08 Å (7 O), In at 2.25 Å (6 O), In at 2.28 Å (6 O)", "moved_from_there_Å": 0.03, "in_the_perfect_film_in_r²SCAN": {"C_Q_MHz": 2.08, "η": 0.67}, "C_Q_MHz": {"r²SCAN": 3.18, "LAK": 2.97, "HSE06": 3.35}, "η": {"r²SCAN": 0.6, "LAK": 0.6, "HSE06": 0.61}}, {"nucleus": "¹¹⁵In of atom 15", "is": "a metal with a share of the trapped electrons", "neighbours": "O at 2.06, 2.28, 2.43 and 2.48 Å; nearest metal Ga at 2.70 Å", "from_the_defect_Å": 1.53, "in_the_perfect_film": "O at 2.03, 2.06, 2.25, 2.27, 2.29 and 2.52 Å; nearest metal Ga at 3.09 Å", "moved_from_there_Å": 0.59, "s_electrons_gained_in_r²SCAN": 0.13, "in_the_perfect_film_in_r²SCAN": {"C_Q_MHz": -300, "η": 0.44}, "C_Q_MHz": {"r²SCAN": -383, "LAK": -390, "HSE06": -408}, "η": {"r²SCAN": 0.59, "LAK": 0.59, "HSE06": 0.59}}, {"nucleus": "⁷¹Ga of atom 43", "is": "a metal with a share of the trapped electrons", "neighbours": "O at 1.89, 1.90 and 1.90 Å; nearest metal In at 2.70 Å", "from_the_defect_Å": 1.47, "in_the_perfect_film": "O at 1.81, 1.83, 1.83 and 1.86 Å; nearest metal Ga at 3.06 Å", "moved_from_there_Å": 0.35, "s_electrons_gained_in_r²SCAN": 0.09, "in_the_perfect_film_in_r²SCAN": {"C_Q_MHz": -11.5, "η": 0.99}, "C_Q_MHz": {"r²SCAN": -15.6, "LAK": -17.3, "HSE06": -16.0}, "η": {"r²SCAN": 0.57, "LAK": 0.51, "HSE06": 0.57}}], "other_atoms_within_4_Å": {"columns": "the atom (and its neighbours), its distance from the defect in Å, C_Q in MHz in the perfect film in r²SCAN, the same here in r²SCAN, LAK and HSE06, and η here in r²SCAN", "rows": ["O 170 (In2Ga2) 2.44 -3.33 2.86 2.82 2.89 0.71", "Ga 63 (4 O) 2.54 16.6 31.2 31.4 32.3 0.26", "O 140 (In3Ga) 2.67 -2.42 -3.12 -2.98 -3.21 0.84", "O 107 (InGa2) 2.75 4.98 5.01 4.64 5.18 0.70", "O 164 (InGa2) 2.91 -4.59 -4.33 -4.13 -4.50 0.80", "O 166 (InGa2) 2.91 5.42 5.49 5.12 5.71 0.76", "O 133 (In2Ga) 2.95 5.75 5.39 5.02 5.64 0.30", "O 111 (In2Ga2) 3.04 1.43 -1.43 -1.42 -1.45 0.25", "O 146 (In2Ga) 3.10 5.55 5.13 4.82 5.34 0.51", "O 127 (InGa2) 3.11 5.52 5.57 5.22 5.78 0.26", "Ga 38 (4 O) 3.29 11.8 12.3 12.4 12.6 0.78", "In 3 (6 O) 3.35 252 221 218 231 0.46", "O 79 (In3) 3.40 4.60 4.76 4.39 5.00 0.62", "O 118 (InGa2) 3.63 5.40 5.36 5.08 5.54 0.46", "Ga 25 (5 O) 3.68 11.5 10.6 10.9 11.1 0.47", "O 136 (InGa2) 3.80 6.28 6.39 6.05 6.56 0.34", "Ga 60 (4 O) 3.82 9.9 10.7 10.7 11.0 0.33", "Ga 65 (4 O) 3.89 -14.8 -13.8 -13.8 -14.3 0.32", "In 0 (5 O) 3.97 -132 -90 -89 -95 0.30"]}, "run_times": ["r²SCAN ground state, with core levels and field gradients, in VASP, 2 runs (179 to 180 atoms): 566 to 574 s each on 16 vCPUs (Intel Xeon).", "LAK ground state, with core levels and field gradients, in VASP (179 atoms): 872 s on 16 vCPUs (AMD EPYC).", "HSE06 ground state, with core levels and field gradients, in VASP (179 atoms): 3,148 s on 16 vCPUs (AMD EPYC)."]}